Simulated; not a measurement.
{"formula": "K3CoO2", "space_group": "Pnma", "property": "orbital make-up of the electronic states", "method": {"name": "r²SCAN, with Löwdin's projections of the states", "program": "our DFT code", "known_error": "In our tests on 61 crystals, our DFT code and VASP agreed within 0.05 eV on a centre and 1 point on a share nine times in ten, but another choice of orbitals often changes a share by 10 to 60% of itself, and typically moves a centre by 0.1 eV, or by 0.3 for an early metal's d and 0.7 for a metal's p."}, "notes": ["Our DFT code projects the states on free atoms' orbitals, made orthogonal by Löwdin's method, and our own script averages over energy, so counts and shares are approximate.", "A shell's centre is the mean energy of the middle 80% of its filled states, over all its element's atoms, and its marks are the means around their 10% and 90% points. Its count includes its share of the bonds, so a formally empty shell has one too.", "What a shell has below the lowest energy that is counted, as in the 2s bands of N, O and F, is left out, so its count can be short.", "Energies are from the valence-band top, and states are counted down to −12 eV, or −17 for K 3p. A shell may have gaps between its marks, so its centre is a mean and needn't be a level. Weight in a distant band can pull a mark far out, and the centre too.", "The shares of the highest filled and the lowest empty state are means over any states that are degenerate with them. Those within 0.3 eV can differ, since a flatter band nearby can outweigh that state.", "The remaining notes are on the crystal's structure and ground state.", "r²SCAN can choose the wrong magnetic order, or give one to a crystal that really has none."], "caution": "Some of these results are doubtful; see the notes after them.", "values": {"filled_shells": {"K 3p": {"electrons_per_atom": 5.9, "centre_eV": -14.71, "lower_mark_eV": -15.5, "upper_mark_eV": -14.3}, "Co 3d": {"electrons_per_atom": 7.5, "centre_eV": -1.66, "lower_mark_eV": -4.7, "upper_mark_eV": 0.0}, "O 2p": {"electrons_per_atom": 5.2, "centre_eV": -3.34, "lower_mark_eV": -4.9, "upper_mark_eV": -1.8}}, "shares_within_0.3_eV_of_the_valence_band_top_percent": {"Co 3d": 92, "O 2p": 3, "the rest": 4}, "shares_within_0.3_eV_of_the_conduction_band_bottom_percent": {"O 2p": 11, "Co 3d": 10, "the rest": 79}, "shares_of_the_highest_filled_state_percent": {"Co 3d": 93, "O 2p": 3, "the rest": 3}, "shares_of_the_lowest_empty_state_percent": {"O 2p": 11, "Co 3d": 5, "the rest": 83}}, "structure": {"cell": {"a": 11.833, "b": 7.258, "c": 5.971}, "sites": [["K", "4c", 0.0964, 0.25, 0.2206], ["K", "8d", 0.1385, 0.0002, 0.6692], ["Co", "4c", 0.3815, 0.25, 0.6808], ["O", "4c", 0.2826, 0.25, 0.463], ["O", "4c", 0.4732, 0.25, 0.9096]], "relaxed_in": "r²SCAN", "starting_structure": "a calculated one from the Materials Project"}, "ground_state": {"method": "r²SCAN", "program": "our DFT code", "energy_above_hull_meV_per_atom": 0, "magnetic_order": "antiferromagnetic"}, "notes_on_the_results": {"notes": ["The highest energy at which K 3p holds most of the states is −14.19 eV, and the next band begins 8.90 eV above that.", "The rest of the states lies in shells that aren't named, such as most elements' outer s, or in no orbital, as between the atoms. At the conduction-band bottom it is so large that the named shells are a poor description. Most metals' empty p shells aren't projected on, so their neighbours' counts and shares take in part of that weight.", "The remaining notes are on the crystal's structure and ground state.", "Without a U, the gap in r²SCAN of a compound with moments on an open d shell can be several times too narrow."]}, "run_times": {"this_property": ["Our DFT code, r²SCAN single point with density of states (24 atoms, 80 k-points, 400-point k-mesh for the density of states, spin-polarised): 8.7 min on 16 vCPUs (Intel Xeon)."]}}